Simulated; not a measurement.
{"property": "capture of carriers at a defect's level", "host": "Hf₀.₅Zr₀.₅O₂ in hafnia's polar orthorhombic form, with Hf and Zr in alternate (001) planes", "formula": "HfZrO4", "space_group": "Pc", "defect": "Ga on a site of Hf next to Y on a site of Zr", "symbol": "Ga_Hf–Y_Zr", "level": "(0/-1)", "method": "Every value is calculated by DFT, and not measured, in our plane-wave PAW DFT code. Each is under its method's name: the screened hybrid HSE06; DD-r²SCAN, which is r²SCAN with a share of 1/ε∞ = 0.205 of unscreened exact exchange; the middle-range hybrid HISS; or plain r²SCAN, whose gap is too narrow. The cell has 144 sites, on r²SCAN's lattice, with one mean-value k-point and smooth cutoffs centred on 510 eV (HSE06 and HISS) and 540 eV (DD-r²SCAN and r²SCAN). Each charge's start came from a search of many sites, shapes and spins in r²SCAN and HSE06, on an earlier build. HSE06 relaxed those starts. To find two states that a downhill path joins, one charge's structure is then given the other charge and relaxed. Each method relaxed both states at those spins, and followed each along the line through the minima, with closed shells kept unpolarised. Lower electronic states were searched for at both minima's structures, and not at the other points. The points take a looser SCF tolerance than the default, which moved a test's energy by under 0.2 meV. Where the carrier leaves its orbital on the defect, the difference of the two curves is extended as a straight line. Levels have Kumagai and Oba's correction (Phys. Rev. B 89, 195205), and count from that method's own band edges. The ions beyond the cell are added, as a second vibration that a point charge displaces, to the relaxation energies, Huang–Rhys factors, light, barriers and cross-sections. Cross-sections follow Alkauskas, Yan and Van de Walle (Phys. Rev. B 90, 075202), on each method's anharmonic curves. All take HSE06's electron–phonon coupling with the bands within 26 meV of the edge, uncorrected for the cell's charge, and a point charge's Sommerfeld factor at HSE06's harmonic mean mass. That analysis is by our own code. There is no spin–orbit coupling, dispersion term, vibrational entropy or narrowing of the gap by vibrations.", "lab_check": {"result": "This kind missed most of the marks that were set before it was compared with measurements. Only its levels passed. The figures are HSE06's, mostly for Si, Ge and GaN, and no gate oxide or silicon nitride was checked.", "levels": "Passed in HSE06 and DD-r²SCAN, and missed in the other two. 55 of 57 were found, and missed by 0.13 eV on average (10% of the gap), and by up to 0.67. DD-r²SCAN's missed by 0.13, HISS's by 0.18 and r²SCAN's by 0.28. Differences within a host missed by 0.14 eV, which is 90% of their mean size, though those over 0.2 eV had the right sign in 93% of pairs. The only three in oxides (Ga₂O₃ and ZnO) were all about 0.4 eV too shallow (34 to 71% of their depth). HSE06's gaps of GaN and AlN are 8% too narrow, and the other hybrids' 5 to 16% too wide. Oxides' gaps may be further off.", "relaxation_energies": "Missed. 20 were too large by 0.17 eV on average (53% of the measured mean), as an offset and not a factor, and the other hybrids' were larger still. In GaN about 0.07 eV of that comes from how the measured ones are defined. Changes within a host were good to 28%, and those over 0.1 eV had the right sign in 96% of pairs. Ten phonon energies were 37% too low, largely as they leave out the ions beyond the cell.", "light": "Missed. All 16 energies were too low, by 0.45 eV on average (17%; DD-r²SCAN's missed by 12% and HISS's by 11%) and by up to 1.3 in ZnO, though changes over 0.2 eV within a host all had the right sign. Ten widths in GaN were within 11% on average, but their order was unreliable.", "cross_sections": "Missed badly. 30 of 44 got a value. The 16 that release under three times their relaxation energy were off by a median factor of 10, and by up to 10⁵. The other 14 were off by a median factor of about 6,000, and by up to 10¹⁰ or more, nearly all too low, as were all 7 at attractive centres.", "barriers": "Missed. The cross-sections' own had a value for only 11, which missed by 0.02 eV on average, or as much as their size. Of the 16 classical barriers on the curves, 8 were under 0.1 eV, and the rest were 0.12 to 2.3 eV. So a high barrier or a small cross-section here doesn't show that the real capture is slow."}, "known_error": "A random sample, of 69 levels of 25 defects, was repeated in HSE06 in a cell about twice as large, at one k-point. In gaps over 2 eV the levels moved by 0.3% of the gap on average, the relaxation energies by 1.5% of their mean and the barriers by 5% of theirs. In narrower gaps those were 1.3%, 7% and 27%, the last mostly in a few cases. Cross-sections typically moved under twofold, but at worst by over 10⁵ (in Ge). By the later, fuller set of those repeats, about one in nine distances between the minima, and one in seven Huang–Rhys factors, moved by 10% or more. Searching 26 crossings in all coordinates changed their barriers by about 20% of their mean, and lowered 5 by over 0.1 eV. In a small cell, VASP's HSE06 repeated 172 sums of the two relaxation energies to 0.3% of their mean in the wider gaps, and to 0.5% in the narrower. In one more it ended in another electronic state, and was 55% higher. A barrier that rests on an extended curve is rough. Searching 61 defects again, with three times the random moves, found a lower state at 7 of their 183 stable charges (4%).", "definitions": "Q is the mass-weighted distance along the straight line from the higher charge's minimum (x = 0) to the lower's (x = 1). A charge's relaxation energy is its energy at the other's structure above its own minimum. Its phonon energy is from the cell's curvature along Q about that minimum, and its Huang–Rhys factor counts the phonons in its relaxation. A barrier on the curves is the least classical energy at which the two states meet, with the carrier at its band's edge. Tunnelling or a crossing off the line can make a real activation energy far lower, and a repulsive centre's field adds to it. Marcus's is (released − λ)²/4λ, for the mean relaxation energy λ, where the two are within twofold. A capture is inverted if it releases more than the final charge's relaxation energy. Light's energies are vertical ones, between the level and that band's edge. They're given where they lie in the gap and both charges keep the carrier on the defect, and don't show that it glows. A width is at half height, for a Gaussian. It takes one vibration along the line for all those in the cell, and so is narrower than they would give wherever soft and stiff ones both take part. A cross-section is for direct capture by many phonons alone, into one final structure, and is the coefficient over √(3kT/m), with the density-of-states mass. It leaves out capture through excited or hydrogen-like states, other vibrations, Auger capture and light, so a real one can be far larger. The carrier is taken to be in its band, though many oxides trap holes by themselves. A host's atom between the sites, with an empty site beside it, has sometimes just swung aside by about 1 Å, with its bonds whole. A small v is a vacancy.", "notes_with_values_in_HSE06_unless_they_name_another_method": ["In this host HSE06 traps a hole with no defect, about 0.35 eV from its band's edge. So a defect binds one only by as much as its level is deeper than that.", "Some of these results are doubtful; see the notes after them."], "band_gap_eV": {"HSE06": 5.62, "DD-r²SCAN": 6.33, "HISS": 6.49, "r²SCAN": 4.47}, "level_above_valence_band_eV": {"HSE06": 1.8, "DD-r²SCAN": 1.93, "HISS": 2.37, "r²SCAN": 0.68}, "distance_between_the_minima_u½Å": {"HSE06": 5.0, "DD-r²SCAN": 5.24, "HISS": 5.46, "r²SCAN": 4.98}, "longest_move_of_an_atom_Å": {"HSE06": 0.81, "DD-r²SCAN": 0.85, "HISS": 0.89, "r²SCAN": 0.77}, "part_of_each_relaxation_energy_from_ions_beyond_the_cell_eV": 0.29, "states": [{"charge": 0, "net_spin_μB": 0, "structure_in_HSE06": "One Ga lies 0.42 Å from a 7-fold site of Hf, with 6 O at 1.86 to 2.31 Å. One Y lies on a 7-fold site of Zr, with 8 O at 2.17 to 3.00 Å. Those two atoms are 3.61 Å apart. Of the host's other atoms, these have drawn together: O–O from 2.72 to 1.46 Å. Of the host's other atoms, these have drawn apart: Hf–O from 2.14 to 3.22 Å.", "relaxation_is_a_rough_one_from_an_extended_curve_in": "HSE06, DD-r²SCAN and HISS", "relaxation_energy_eV": {"HSE06": 2.78, "DD-r²SCAN": 2.92, "HISS": 3.83, "r²SCAN": 1.38}, "phonon_energy_meV": {"HSE06": 63, "DD-r²SCAN": 66, "HISS": 72, "r²SCAN": 55}, "Huang_Rhys_factor": {"HSE06": 43.0, "DD-r²SCAN": 43.0, "HISS": 52.0, "r²SCAN": 23.0}}, {"charge": -1, "net_spin_μB": 1, "structure_in_HSE06": "One Ga lies 0.30 Å from a 7-fold site of Hf, with 6 O at 1.96 to 2.06 Å. One Y lies on a 7-fold site of Zr, with 8 O at 2.17 to 3.05 Å. Those two atoms are 3.44 Å apart.", "relaxation_is_a_rough_one_from_an_extended_curve_in": "HSE06, DD-r²SCAN, HISS and r²SCAN", "relaxation_energy_eV": {"HSE06": 4.28, "DD-r²SCAN": 4.46, "HISS": 4.81, "r²SCAN": 3.99}, "phonon_energy_meV": {"HSE06": 27, "DD-r²SCAN": 30, "HISS": 32, "r²SCAN": 29}, "Huang_Rhys_factor": {"HSE06": 150.0, "DD-r²SCAN": 140.0, "HISS": 140.0, "r²SCAN": 130.0}}], "electron_capture": {"reaction": "Ga_Hf–Y_Zr(0) + e⁻ → Ga_Hf–Y_Zr(-1)", "centre": "neutral", "energy_released_eV": {"HSE06": 3.82, "DD-r²SCAN": 4.4, "HISS": 4.13, "r²SCAN": 3.79}, "barrier_rests_on_an_extended_curve_in": "HSE06, DD-r²SCAN, HISS and r²SCAN", "barrier_on_the_curves_eV": {"HSE06": 0.02, "DD-r²SCAN": 0.0, "HISS": 0.04, "r²SCAN": 0.0}, "Marcus's_barrier_eV": {"HSE06": 0.01, "DD-r²SCAN": 0.03, "HISS": 0.0}, "no_cross_section": "No usable electron–phonon coupling was obtained."}, "hole_capture": {"reaction": "Ga_Hf–Y_Zr(-1) + h⁺ → Ga_Hf–Y_Zr(0)", "centre": "attractive", "energy_released_eV": {"HSE06": 1.8, "DD-r²SCAN": 1.93, "HISS": 2.37, "r²SCAN": 0.68}, "barrier_rests_on_an_extended_curve_in": "r²SCAN", "Marcus's_barrier_eV": {"HSE06": 0.21, "DD-r²SCAN": 0.21, "HISS": 0.22}, "no_cross_section": "No usable electron–phonon coupling was obtained."}, "agreement_between_methods": {"the_level_lies": {"in the gap's lower half": "HSE06, DD-r²SCAN, HISS and r²SCAN"}, "the_lower_barrier_on_the_curves_is": {"the electron's": "HSE06, DD-r²SCAN, HISS and r²SCAN"}, "the_electron's_capture_is": {"not inverted": "HSE06, DD-r²SCAN, HISS and r²SCAN"}, "the_hole's_capture_is": {"not inverted": "HSE06, DD-r²SCAN, HISS and r²SCAN"}, "range_of_λ_among_the_hybrids_as_percent_of_its_mean": 21}, "atoms_in_HSE06": {"orbital_that_takes_the_carrier": "By Löwdin's projections at x = 0.43 and one k-point, which can make like atoms differ, it has 45% on O2 (mostly p) and 39% on O10 (mostly p), and 2% on the half of the atoms that is furthest from the defect.", "bonds_and_near_distances_that_change_most_Å_from_0_to_-1": ["O10–O2 1.458 → 2.353", "Hf2–O2 3.219 → 2.390", "O10–Ga1 2.307 → 1.976", "Zr1–O10 2.907 → 3.133", "O1–Ga1 1.864 → 1.961", "O10–Hf1 2.121 → 2.028"], "columns": "atom | place at x = 0, in Å from the defect's middle | move to x = 1, in Å | moments at x = 0 and 1, in μB | Bader charges likewise", "nearest_atoms": ["Ga1 | -1.11 -0.14 1.42 | 0.07 0.21 -0.07 | 0.00 0.00 | 2.04 2.05", "Y1 | 1.11 0.14 -1.42 | -0.03 0.02 0.06 | 0.00 0.00 | 2.28 2.28", "O1 | -2.54 -0.90 2.34 | 0.04 0.05 -0.06 | 0.00 0.00 | -1.36 -1.36", "O2 | -1.21 1.48 0.35 | -0.80 0.08 0.04 | 0.00 0.67 | -0.72 -0.93", "O3 | 0.10 -1.28 2.48 | 0.01 0.06 -0.03 | 0.00 0.00 | -1.38 -1.37", "O4 | -0.22 -1.20 0.00 | -0.03 -0.04 -0.03 | 0.00 0.00 | -1.39 -1.39", "O5 | -0.67 1.06 2.98 | -0.03 0.03 0.08 | 0.00 0.00 | -1.35 -1.35", "O6 | 2.02 1.92 -2.26 | -0.02 0.01 0.03 | 0.00 0.00 | -1.38 -1.38", "O7 | 2.52 -0.94 -0.10 | 0.00 0.00 0.01 | 0.00 0.00 | -1.40 -1.40", "O8 | -0.02 -1.31 -2.71 | 0.00 0.02 -0.01 | 0.00 0.00 | -1.41 -1.41", "O9 | -0.66 1.22 -2.33 | -0.04 -0.01 0.05 | 0.00 0.00 | -1.35 -1.36", "O10 | 0.25 1.40 0.36 | 0.07 -0.15 0.18 | 0.00 0.22 | -0.79 -1.26", "O11 | 2.74 -0.94 -2.74 | 0.00 0.01 0.02 | 0.00 0.00 | -1.39 -1.39", "O12 | -2.91 -0.99 -0.23 | -0.04 -0.05 -0.06 | 0.00 0.01 | -1.35 -1.33", "O13 | 2.98 1.73 0.32 | 0.08 0.02 0.02 | 0.00 0.01 | -1.39 -1.39", "Zr1 | -1.44 2.84 -1.52 | -0.06 -0.02 0.05 | 0.00 0.00 | 2.72 2.72", "Hf1 | 1.47 2.95 1.14 | -0.05 -0.10 -0.01 | 0.00 0.01 | 2.77 2.77", "O14 | -4.61 1.15 0.39 | -0.04 -0.01 0.01 | 0.00 0.05 | -1.39 -1.36", "Hf2 | -3.98 2.88 1.21 | 0.10 -0.04 -0.04 | 0.00 0.01 | 2.75 2.76"]}, "curves_in_HSE06": {"columns": "x | Q in u½Å | the cell's energy in eV above its own minimum, of Ga_Hf–Y_Zr(0) | of Ga_Hf–Y_Zr(-1). Brackets mark a point that the curve leaves out, as one charge's electrons are changing their state there or before it, and a dash one that wasn't obtained.", "points": ["-0.37 | -1.83 | 2.662 | –", "-0.29 | -1.45 | 1.451 | –", "-0.21 | -1.03 | 0.636 | –", "-0.13 | -0.67 | 0.238 | (4.107)", "0.00 | 0.00 | 0.000 | (3.709)", "0.14 | 0.71 | 0.177 | 2.696", "0.29 | 1.43 | 0.576 | 1.661", "0.43 | 2.14 | 1.060 | 0.929", "0.57 | 2.86 | 1.535 | 0.459", "0.71 | 3.57 | 1.934 | 0.181", "0.86 | 4.29 | 2.219 | 0.041", "1.00 | 5.00 | (2.403) | 0.000", "1.26 | 6.29 | (2.666) | 0.151", "1.49 | 7.47 | (3.163) | 0.689", "1.66 | 8.32 | – | 1.464", "1.82 | 9.12 | – | 2.679"]}, "host_crystal": {"primitive_cell_Å": ["0.0000 5.0511 0.0000", "-0.0077 0.0000 5.0781", "5.2654 0.0000 -0.0080"], "supercell_matrix": [[-2, 1, -1], [1, -2, -1], [-1, -2, 1]], "nearest_image_Å": 12.5, "means_over_directions_in_r²SCAN": {"optical_permittivity": 4.88, "static_permittivity": 23.6, "mean_longitudinal_optical_phonon_meV": 83}, "masses_of_one_band_and_valley_in_HSE06": {"electron": {"density_of_states": 1.8, "harmonic_mean": 1.8}, "hole": {"density_of_states": 2.5, "harmonic_mean": 1.7}}}, "notes_on_the_results": {"notes_with_values_in_HSE06_unless_they_name_another_method": ["At the other charge's structure Ga_Hf–Y_Zr(0) has a lower electronic state than the one whose values are given: by 0.36 eV in r²SCAN (net spin 2 μB).", "This Ga_Hf–Y_Zr(-1) lies 0.11 eV above the lowest that was found at that charge, and so is metastable. The level between the two charges' lowest states is at 1.68 eV from the valence band's edge.", "Ga_Hf–Y_Zr(-1) is never the lowest charge (a negative U), by at least 0.29 eV: 0 and -2 are equal at 1.39 eV from the valence band's edge.", "In HSE06, DD-r²SCAN, HISS and r²SCAN an atom moves by over 0.6 Å, so one straight vibration describes the change only roughly.", "In r²SCAN the relaxation energy of Ga_Hf–Y_Zr(0) is from a calculated point that the curves leave out, where the carrier has partly spread. The extended curve passes above it, at 2.38 eV, since the spreading lowers that point and the extension can overshoot, so the hole's barrier is rough."]}, "run_times": ["HSE06 relaxation and search for lower electronic states in our DFT code, 4 runs (144 atoms): 29 to 61 s each on one H100.", "HSE06 in our DFT code: both charges' relaxations, the points of both curves, and the searches for lower electronic states (144 atoms): 277 s on one H100.", "HSE06 relaxation of the perfect supercell, and band edges in the primitive cell, in our DFT code (144 atoms): 24 s on one H200.", "HSE06 electron–phonon couplings with the band edges in our DFT code (144 atoms): 62 s on one H100.", "DD-r²SCAN in our DFT code: both charges' relaxations, the points of both curves, and the searches for lower electronic states (144 atoms): 430 s on one H100.", "DD-r²SCAN relaxation of the perfect supercell, and band edges in the primitive cell, in our DFT code (144 atoms): 24 s on one H200.", "HISS in our DFT code: both charges' relaxations, the points of both curves, and the searches for lower electronic states (144 atoms): 467 s on one H100.", "HISS relaxation of the perfect supercell, and band edges in the primitive cell, in our DFT code (144 atoms): 34 s on one H200.", "r²SCAN in our DFT code: both charges' relaxations, the points of both curves, and the searches for lower electronic states (144 atoms): 1,067 s on 32 vCPUs (Intel Xeon 6975P-C).", "r²SCAN relaxation of the perfect supercell, and band edges in the primitive cell, in our DFT code (144 atoms): 17 s on 32 vCPUs (AMD EPYC)."]}